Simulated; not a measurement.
{"formula": "Sn2SeI2", "space_group": "R-3m", "property": "band gap", "method": {"name": "HSE06, without phonons or spin–orbit coupling, but for the values that name the coupling", "program": "dft", "known_error": "In our tests on 150 semiconductors to which it gave 1 to 4 eV, HSE06 missed the measured gap by 0.3 eV on average, and was up to about 1 eV too narrow in ionic ones."}, "notes": ["The change that spin–orbit coupling makes to the gap is from HSE06 made self-consistent with it.", "In our tests on 16 gaps under 4 eV, HSE06 with the coupling was 0.2 eV narrower than measured on average, and it can be 1 eV narrower in an ionic crystal."], "structure": {"cell": {"a": 4.359, "c": 31.584}, "sites": [["Sn", "6c", 0, 0, 0.3862], ["Se", "3a", 0, 0, 0], ["I", "6c", 0, 0, 0.2193]], "relaxed_in": "r²SCAN+rVV10", "starting_structure": "a calculated one, made by putting other elements into a structure from the Materials Project or the Crystallography Open Database and relaxing it with the learned potential PET-OMat"}, "values": {"band_gap_eV": 1.07, "gap_type": "direct", "valence_top_at": "Γ", "conduction_bottom_at": "Γ", "least_direct_gap_eV": 1.07, "band_gap_with_spin_orbit_eV": 0.94, "least_direct_gap_with_spin_orbit_eV": 0.94}, "ground_state": {"method": "r²SCAN+rVV10", "program": "dft", "energy_above_hull_meV_per_atom": 29, "band_gap_eV": 0.83, "band_gap_with_spin_orbit_eV": 0.71, "magnetic_order": "none"}, "run_times": {"this_property": ["HSE06 single point with band energies (5 atoms, 100 k-points, bands at 4 k-points): 28 s on 16 vCPUs (Intel Xeon).", "HSE06 single point (5 atoms, 25 k-points): 10 s on 16 vCPUs (Intel Xeon).", "HSE06+SOC single point (5 atoms, 25 k-points): 39 s on 16 vCPUs (Intel Xeon).", "Together these used 21 vCPU-minutes."]}}